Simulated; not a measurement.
{"series": "On β-ZrF₄(100) with one added ZrF₄ unit, M(CH₃)₃ hands one CH₃ to one Zr atom, and leaves with one of the surface's halogen atoms", "what_changes": "the central atom M", "about": "These values are gathered from the members' own records, and the series may have further members that aren't given here. A pair of members is compared in the methods that have both. The methods disagree on it if two put it in opposite orders, each by more than any stated margin, and it's otherwise too close to tell if one is within that margin. Signs are counted likewise. A percentage is null where the mean size is within the margin. Agreement between methods doesn't show that they're right.", "quantities": [{"quantity": "the largest rise on the whole way from the reactants to the products, any desorption included, in eV", "methods_and_checks": ["A model of a step in thermal atomic layer etching. Materials and reagents are varied systematically, so this pair needn't be a known or workable etch. A star marks what is bound to the surface. Each gas is the one written molecule, though some would condense or form dimers, as those of Al and Ga do strongly. Plane-wave PAW DFT on slabs in the DFT code, with no zero-point terms. A learned potential proposed the structures, r²SCAN+rVV10 converged them, and any other method is a single point on those. This sort missed our check against the temperatures at which chlorosilanes begin to exchange Cl for F on fluoride powders, which tests only an order. Over 14 cases, the path's highest point over the free reagent in r²SCAN+rVV10 put 16 of 22 like pairs (73%) in the measured order, where the mark was 75% and chance gives 50%. No other reagent or sort of surface was tested. Si(CH₃)₄, which doesn't react, lay above SiCl₄ on 5 of the 5 fluorides that have both values, where the mark was 5 of 6. No single step's measured barrier was found. RPBE has no dispersion term, so can put a state that dispersion binds, as it does a large adsorbed molecule, far too high. The methods' agreement is therefore also counted without it. A search with twice the effort and another seed led DFT to a highest saddle or a product over 0.1 eV lower in 8 of 28 repeated cases (by up to 1.19 eV), and to another sort of outcome in 3. On bare oxides alone, it found a lower one in 4 of 7. "], "members": [{"member": "Al", "note": "F* + Al(CH₃)₃ → CH₃* + AlF(CH₃)₂. Al goes to a terminal F of the same Zr atom. The Al–F bond is already made at the path's start, and its forming may have a barrier. In r²SCAN+rVV10 this path's own products lie 1.3 eV above the saddle. Its starting surface lies 0.1 eV above its lowest form. In r²SCAN+rVV10 it is the leaving molecule's desorption (with any later settling of the surface), after the exchange, from the most strongly bound state that was found, into which no path was calculated. Along the path alone it's 2.10 eV. ", "r²SCAN+rVV10": 2.46, "HSE06-D3(BJ)": 2.37, "rev-vdW-DF2": 2.03, "RPBE": 1.01, "ωB97M-V": 2.44}, {"member": "B", "note": "F* + B(CH₃)₃ → CH₃* + BF(CH₃)₂. B goes to a terminal F of the same Zr atom. In r²SCAN+rVV10 this path's own products lie 0.7 eV above the saddle. Its starting surface lies 0.1 eV above its lowest form. Its own record lists a doubt.", "r²SCAN+rVV10": 1.19, "HSE06-D3(BJ)": 1.09, "rev-vdW-DF2": 1.08, "RPBE": 1.07, "ωB97M-V": 1.17}], "agreement": {"margin": 0.03, "all methods but RPBE": {"on_each_member's_sign": {"agree": 2, "disagree": 0}, "on_each_pair's_order": {"agree": 1, "disagree": 0}}, "all methods": {"on_each_member's_sign": {"agree": 2, "disagree": 0}, "on_each_pair's_order": {"agree": 0, "disagree": 1}}, "HSE06-D3(BJ) against r²SCAN+rVV10": {"on_each_member's_sign": {"agree": 2, "disagree": 0}, "on_each_pair's_order": {"agree": 1, "disagree": 0}, "mean_difference": -0.095, "mean_absolute_difference_as_percent_of_the_mean_size": 5.2, "mean_absolute_difference_in_changes_between_members_as_percent_of_their_mean_size": 0.8}, "rev-vdW-DF2 against r²SCAN+rVV10": {"on_each_member's_sign": {"agree": 2, "disagree": 0}, "on_each_pair's_order": {"agree": 1, "disagree": 0}, "mean_difference": -0.27, "mean_absolute_difference_as_percent_of_the_mean_size": 14.8, "mean_absolute_difference_in_changes_between_members_as_percent_of_their_mean_size": 25.2}, "ωB97M-V against r²SCAN+rVV10": {"on_each_member's_sign": {"agree": 2, "disagree": 0}, "on_each_pair's_order": {"agree": 1, "disagree": 0}, "mean_difference": -0.02, "mean_absolute_difference_as_percent_of_the_mean_size": 1.1, "mean_absolute_difference_in_changes_between_members_as_percent_of_their_mean_size": 0.0}, "RPBE against r²SCAN+rVV10": {"on_each_member's_sign": {"agree": 2, "disagree": 0}, "on_each_pair's_order": {"agree": 0, "disagree": 1}, "mean_difference": -0.785, "mean_absolute_difference_as_percent_of_the_mean_size": 43.0, "mean_absolute_difference_in_changes_between_members_as_percent_of_their_mean_size": 104.7}}}, {"quantity": "the saddle's energy from the gas, in eV", "methods_and_checks": ["A model of a step in thermal atomic layer etching. Materials and reagents are varied systematically, so this pair needn't be a known or workable etch. A star marks what is bound to the surface. Each gas is the one written molecule, though some would condense or form dimers, as those of Al and Ga do strongly. Plane-wave PAW DFT on slabs in the DFT code, with no zero-point terms. A learned potential proposed the structures, r²SCAN+rVV10 converged them, and any other method is a single point on those. This sort missed our check against the temperatures at which chlorosilanes begin to exchange Cl for F on fluoride powders, which tests only an order. Over 14 cases, the path's highest point over the free reagent in r²SCAN+rVV10 put 16 of 22 like pairs (73%) in the measured order, where the mark was 75% and chance gives 50%. No other reagent or sort of surface was tested. Si(CH₃)₄, which doesn't react, lay above SiCl₄ on 5 of the 5 fluorides that have both values, where the mark was 5 of 6. No single step's measured barrier was found. RPBE has no dispersion term, so can put a state that dispersion binds, as it does a large adsorbed molecule, far too high. The methods' agreement is therefore also counted without it. A search with twice the effort and another seed led DFT to a highest saddle or a product over 0.1 eV lower in 8 of 28 repeated cases (by up to 1.19 eV), and to another sort of outcome in 3. On bare oxides alone, it found a lower one in 4 of 7. "], "members": [{"member": "Al", "note": "F* + Al(CH₃)₃ → CH₃* + AlF(CH₃)₂. Al goes to a terminal F of the same Zr atom. The Al–F bond is already made at the path's start, and its forming may have a barrier. In r²SCAN+rVV10 this path's own products lie 1.3 eV above the saddle. Its starting surface lies 0.1 eV above its lowest form.", "r²SCAN+rVV10": -1.06, "HSE06-D3(BJ)": -1.03, "rev-vdW-DF2": -0.83, "RPBE": -0.09, "ωB97M-V": -1.06}, {"member": "B", "note": "F* + B(CH₃)₃ → CH₃* + BF(CH₃)₂. B goes to a terminal F of the same Zr atom. In r²SCAN+rVV10 this path's own products lie 0.7 eV above the saddle. Its starting surface lies 0.1 eV above its lowest form. Its own record lists a doubt.", "r²SCAN+rVV10": 0.19, "HSE06-D3(BJ)": 0.28, "rev-vdW-DF2": 0.38, "RPBE": 1.07, "ωB97M-V": 0.23}], "agreement": {"margin": 0.03, "all methods but RPBE": {"on_each_member's_sign": {"agree": 2, "disagree": 0}, "on_each_pair's_order": {"agree": 1, "disagree": 0}}, "all methods": {"on_each_member's_sign": {"agree": 2, "disagree": 0}, "on_each_pair's_order": {"agree": 1, "disagree": 0}}, "HSE06-D3(BJ) against r²SCAN+rVV10": {"on_each_member's_sign": {"agree": 2, "disagree": 0}, "on_each_pair's_order": {"agree": 1, "disagree": 0}, "mean_difference": 0.06, "mean_absolute_difference_as_percent_of_the_mean_size": 9.6, "mean_absolute_difference_in_changes_between_members_as_percent_of_their_mean_size": 4.8}, "rev-vdW-DF2 against r²SCAN+rVV10": {"on_each_member's_sign": {"agree": 2, "disagree": 0}, "on_each_pair's_order": {"agree": 1, "disagree": 0}, "mean_difference": 0.21, "mean_absolute_difference_as_percent_of_the_mean_size": 33.6, "mean_absolute_difference_in_changes_between_members_as_percent_of_their_mean_size": 3.2}, "ωB97M-V against r²SCAN+rVV10": {"on_each_member's_sign": {"agree": 2, "disagree": 0}, "on_each_pair's_order": {"agree": 1, "disagree": 0}, "mean_difference": 0.02, "mean_absolute_difference_as_percent_of_the_mean_size": 3.2, "mean_absolute_difference_in_changes_between_members_as_percent_of_their_mean_size": 3.2}, "RPBE against r²SCAN+rVV10": {"on_each_member's_sign": {"agree": 2, "disagree": 0}, "on_each_pair's_order": {"agree": 1, "disagree": 0}, "mean_difference": 0.925, "mean_absolute_difference_as_percent_of_the_mean_size": 148.0, "mean_absolute_difference_in_changes_between_members_as_percent_of_their_mean_size": 7.2}}}, {"quantity": "the adsorption energy, in eV", "methods_and_checks": ["A model of a step in thermal atomic layer etching. Materials and reagents are varied systematically, so this pair needn't be a known or workable etch. A star marks what is bound to the surface. Each gas is the one written molecule, though some would condense or form dimers, as those of Al and Ga do strongly. Plane-wave PAW DFT on slabs in the DFT code, with no zero-point terms. A learned potential proposed the structures, r²SCAN+rVV10 converged them, and any other method is a single point on those. This sort missed our check against the temperatures at which chlorosilanes begin to exchange Cl for F on fluoride powders, which tests only an order. Over 14 cases, the path's highest point over the free reagent in r²SCAN+rVV10 put 16 of 22 like pairs (73%) in the measured order, where the mark was 75% and chance gives 50%. No other reagent or sort of surface was tested. Si(CH₃)₄, which doesn't react, lay above SiCl₄ on 5 of the 5 fluorides that have both values, where the mark was 5 of 6. No single step's measured barrier was found. RPBE has no dispersion term, so can put a state that dispersion binds, as it does a large adsorbed molecule, far too high. The methods' agreement is therefore also counted without it. A search with twice the effort and another seed led DFT to a highest saddle or a product over 0.1 eV lower in 8 of 28 repeated cases (by up to 1.19 eV), and to another sort of outcome in 3. On bare oxides alone, it found a lower one in 4 of 7. "], "members": [{"member": "Al", "note": "F* + Al(CH₃)₃ → CH₃* + AlF(CH₃)₂. The gas is bound as an adduct, by its Al to the surface's F. Its starting surface lies 0.1 eV above its lowest form. In the adsorbed complex, from which the barrier counts, the gas is bonded to Zr25 and F143 and not to the reacting site. In r²SCAN+rVV10 0.12 eV of the barrier (28%) is its move from there to the path's start. Its bridging Al–C bond is already 17% longer than in the gas, and on the matching slab of Hf that pose makes the exchange as DFT relaxes it.", "r²SCAN+rVV10": -1.5, "HSE06-D3(BJ)": -1.41, "rev-vdW-DF2": -1.13, "RPBE": 0.07, "ωB97M-V": -1.45}, {"member": "B", "note": "F* + B(CH₃)₃ → CH₃* + BF(CH₃)₂. Its starting surface lies 0.1 eV above its lowest form. Its own record lists a doubt.", "r²SCAN+rVV10": -0.34, "HSE06-D3(BJ)": -0.31, "rev-vdW-DF2": -0.2, "RPBE": 0.31, "ωB97M-V": -0.31}], "agreement": {"margin": 0.03, "all methods but RPBE": {"on_each_member's_sign": {"agree": 2, "disagree": 0}, "on_each_pair's_order": {"agree": 1, "disagree": 0}}, "all methods": {"on_each_member's_sign": {"agree": 0, "disagree": 2}, "on_each_pair's_order": {"agree": 1, "disagree": 0}}, "HSE06-D3(BJ) against r²SCAN+rVV10": {"on_each_member's_sign": {"agree": 2, "disagree": 0}, "on_each_pair's_order": {"agree": 1, "disagree": 0}, "mean_difference": 0.06, "mean_absolute_difference_as_percent_of_the_mean_size": 6.5, "mean_absolute_difference_in_changes_between_members_as_percent_of_their_mean_size": 5.2}, "rev-vdW-DF2 against r²SCAN+rVV10": {"on_each_member's_sign": {"agree": 2, "disagree": 0}, "on_each_pair's_order": {"agree": 1, "disagree": 0}, "mean_difference": 0.255, "mean_absolute_difference_as_percent_of_the_mean_size": 27.7, "mean_absolute_difference_in_changes_between_members_as_percent_of_their_mean_size": 19.8}, "ωB97M-V against r²SCAN+rVV10": {"on_each_member's_sign": {"agree": 2, "disagree": 0}, "on_each_pair's_order": {"agree": 1, "disagree": 0}, "mean_difference": 0.04, "mean_absolute_difference_as_percent_of_the_mean_size": 4.3, "mean_absolute_difference_in_changes_between_members_as_percent_of_their_mean_size": 1.7}, "RPBE against r²SCAN+rVV10": {"on_each_member's_sign": {"agree": 0, "disagree": 2}, "on_each_pair's_order": {"agree": 1, "disagree": 0}, "mean_difference": 1.11, "mean_absolute_difference_as_percent_of_the_mean_size": 120.7, "mean_absolute_difference_in_changes_between_members_as_percent_of_their_mean_size": 79.3}}}, {"quantity": "the reaction energy, in eV", "methods_and_checks": ["A model of a step in thermal atomic layer etching. Materials and reagents are varied systematically, so this pair needn't be a known or workable etch. A star marks what is bound to the surface. Each gas is the one written molecule, though some would condense or form dimers, as those of Al and Ga do strongly. Plane-wave PAW DFT on slabs in the DFT code, with no zero-point terms. A learned potential proposed the structures, r²SCAN+rVV10 converged them, and any other method is a single point on those. This sort missed our check against the temperatures at which chlorosilanes begin to exchange Cl for F on fluoride powders, which tests only an order. Over 14 cases, the path's highest point over the free reagent in r²SCAN+rVV10 put 16 of 22 like pairs (73%) in the measured order, where the mark was 75% and chance gives 50%. No other reagent or sort of surface was tested. Si(CH₃)₄, which doesn't react, lay above SiCl₄ on 5 of the 5 fluorides that have both values, where the mark was 5 of 6. No single step's measured barrier was found. RPBE has no dispersion term, so can put a state that dispersion binds, as it does a large adsorbed molecule, far too high. The methods' agreement is therefore also counted without it. A search with twice the effort and another seed led DFT to a highest saddle or a product over 0.1 eV lower in 8 of 28 repeated cases (by up to 1.19 eV), and to another sort of outcome in 3. On bare oxides alone, it found a lower one in 4 of 7. "], "members": [{"member": "Al", "note": "F* + Al(CH₃)₃ → CH₃* + AlF(CH₃)₂. The surfaces before and after are each in the lowest form that was found with the ligand on that atom, and not the path's own. Any moves count from a rebuilt surface, 0.06 eV below the prepared one in r²SCAN+rVV10, in which the Zr atom has 6 F as neighbours. r²SCAN+rVV10 chose those forms, and in rev-vdW-DF2, RPBE and HSE06-D3(BJ) the path's own starting surface is lower.", "r²SCAN+rVV10": 0.3, "rev-vdW-DF2": 0.14, "RPBE": -0.33, "HSE06-D3(BJ)": 0.11, "ωB97M-V": 0.34}, {"member": "B", "note": "F* + B(CH₃)₃ → CH₃* + BF(CH₃)₂. The surfaces before and after are each in the lowest form that was found with the ligand on that atom, and not the path's own. Any moves count from a rebuilt surface, 0.06 eV below the prepared one in r²SCAN+rVV10, in which the Zr atom has 6 F as neighbours. r²SCAN+rVV10 chose those forms, and in rev-vdW-DF2, RPBE and HSE06-D3(BJ) the path's own starting surface is lower. Its own record lists a doubt.", "r²SCAN+rVV10": 0.83, "rev-vdW-DF2": 0.66, "RPBE": 0.16, "HSE06-D3(BJ)": 0.6, "ωB97M-V": 0.85}], "agreement": {"margin": 0.03, "all methods but RPBE": {"on_each_member's_sign": {"agree": 2, "disagree": 0}, "on_each_pair's_order": {"agree": 1, "disagree": 0}}, "all methods": {"on_each_member's_sign": {"agree": 1, "disagree": 1}, "on_each_pair's_order": {"agree": 1, "disagree": 0}}, "rev-vdW-DF2 against r²SCAN+rVV10": {"on_each_member's_sign": {"agree": 2, "disagree": 0}, "on_each_pair's_order": {"agree": 1, "disagree": 0}, "mean_difference": -0.165, "mean_absolute_difference_as_percent_of_the_mean_size": 29.2, "mean_absolute_difference_in_changes_between_members_as_percent_of_their_mean_size": 1.9}, "HSE06-D3(BJ) against r²SCAN+rVV10": {"on_each_member's_sign": {"agree": 2, "disagree": 0}, "on_each_pair's_order": {"agree": 1, "disagree": 0}, "mean_difference": -0.21, "mean_absolute_difference_as_percent_of_the_mean_size": 37.2, "mean_absolute_difference_in_changes_between_members_as_percent_of_their_mean_size": 7.5}, "ωB97M-V against r²SCAN+rVV10": {"on_each_member's_sign": {"agree": 2, "disagree": 0}, "on_each_pair's_order": {"agree": 1, "disagree": 0}, "mean_difference": 0.03, "mean_absolute_difference_as_percent_of_the_mean_size": 5.3, "mean_absolute_difference_in_changes_between_members_as_percent_of_their_mean_size": 3.8}, "RPBE against r²SCAN+rVV10": {"on_each_member's_sign": {"agree": 1, "disagree": 1}, "on_each_pair's_order": {"agree": 1, "disagree": 0}, "mean_difference": -0.65, "mean_absolute_difference_as_percent_of_the_mean_size": 115.0, "mean_absolute_difference_in_changes_between_members_as_percent_of_their_mean_size": 7.5}}}]}